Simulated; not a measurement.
{"formula": "AgMgF6", "space_group": "P-1", "property": "refractive index and optical absorption", "method": {"name": "r²SCAN by independent particles, moved to HSE06's gap, without excitons, local fields, phonons or spin–orbit coupling", "program": "dft", "known_error": "We have no test on magnets, and in our tests on 54 other crystals with direct gaps over 1.2 eV, it missed the refractive index measured below the gap by 3% on average."}, "notes": ["The onsets share the error of HSE06's gap. We have no test on such magnets, and in our tests on 44 magnetic insulators of 3d metals HSE06 missed the measured gap by 0.7 eV on average.", "The remaining notes are on the crystal's structure and ground state.", "r²SCAN can choose the wrong magnetic order, or give one to a crystal that really has none."], "caution": "Some of these results are doubtful; see the notes after them.", "structure": {"cell": {"a": 4.933, "b": 4.966, "c": 5.364, "alpha": 64.53, "beta": 62.91, "gamma": 61.71}, "sites": [["Ag", "1a", 0, 0, 0], ["Mg", "1h", 0.5, 0.5, 0.5], ["F", "2i", 0.0934, 0.7613, 0.7493], ["F", "2i", 0.2545, 0.5936, 0.2582], ["F", "2i", 0.3886, 0.1028, 0.7552]], "relaxed_in": "r²SCAN", "starting_structure": "a calculated one from the Alexandria database"}, "values": {"refractive_index_at_long_wavelengths": 1.94, "electronic_permittivity": 3.77, "refractive_index_at_589_nm": 2.17, "refractive_index_at_589_nm_by_polarisation": {"nearly perpendicular to the bc plane": 2.05, "along b": 2.17, "at 24° from c": 2.3}, "birefringence_at_long_wavelengths": 0.116, "birefringence_at_589_nm": 0.249, "abbe_number": null, "onset_of_direct_absorption_at_1_per_μm_eV": 2.14, "onset_above_band_gap_eV": 0.04, "onset_of_direct_absorption_at_10_per_μm_eV": 3.24, "direct_absorption_at_589_nm_per_μm": 0, "efficiency_of_an_ideal_solar_cell_0.5_μm_thick_by_direct_absorption_percent": 14.8}, "ground_state": {"method": "r²SCAN", "program": "dft", "energy_above_hull_meV_per_atom": 32, "magnetic_order": "antiferromagnetic", "kind_of_order_is_decided_in_this_method": false}, "notes_on_the_results": {"notes": ["Every transition is moved up by 1.45 eV, which makes the least direct gap 2.11 eV, as in HSE06. That is also its band gap, to within 0.02 eV.", "The transition across r²SCAN's least direct gap is forbidden or nearly so: its Kane energy 2|p|²/m is under 0.01 eV. No transition at that point up to 3.0 eV higher has a mean Kane energy of 1 eV.", "Some polarisation reaches 1 per μm at 2.12 eV, and each has done so by 2.75 eV. But they don't all reach it at once until 3.03 eV.", "Up to 9 eV, the mean ε₂, smoothed by 0.1 eV, has peaks of 5.9 at 3.8 eV and 7.7 at 6.2 eV.", "The mean index rises by 0.1810 from 656 to 486 nm, for an Abbe number of 6.5, which doesn't count, since the crystal absorbs at or near those wavelengths.", "Sunlight (AM1.5G) offers 12.4 mA/cm² above the band gap of 2.10 eV, of which a film 500 nm thick on a mirror, with no reflection at its front, absorbs 8.9. With only the radiative loss of a perfect absorber with that gap, a film's efficiency would be 14.8%. That is as uncertain as the absorption near the edge.", "The shift exceeds the gap that it corrects, so the strength of the absorption near the edge is uncertain. Where that absorption is strong, the index is uncertain too, even at long wavelengths. In a magnet one shift for all transitions is crude, and those within an ion's own shell, which colour many such crystals, are missing.", "The remaining notes are on the crystal's structure and ground state.", "The magnetic order is undecided, since the lowest states are too close to rank with confidence.", "The gap depends on the order: in r²SCAN and on the same k-points, another state, with a net moment of 1.0 μB per formula unit, has a gap that is 0.05 eV narrower.", "Without a U, the gap in r²SCAN of a compound with moments on an open d shell can be several times too narrow."]}, "run_times": {"this_property": ["HSE06 single point with band energies (16 atoms, 48 k-points, bands at 5 k-points, spin-polarised): 53 s on 16 vCPUs (AMD EPYC).", "r²SCAN single point with independent-particle optics (16 atoms, 224 k-points, 116 bands, k·p interpolation between the k-points, spin-polarised): 69 s on 16 vCPUs (AMD EPYC).", "r²SCAN single point with independent-particle optics (16 atoms, 224 k-points, 1 k-point for the optics, 21 empty bands, spin-polarised): 45 s on 16 vCPUs (AMD EPYC).", "Together these used 45 vCPU-minutes."]}}